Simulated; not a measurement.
{"formula": "TlHoS2", "space_group": "R-3m", "property": "band gap under pressure", "method": {"name": "r²SCAN+rVV10, from cells of slightly less and more volume with the shape and atoms relaxed, at 0 K", "program": "our DFT code", "known_error": "In our tests of r²SCAN on nine mostly stiff crystals without moments, the gap's dE/d ln V was on average 1.0 eV from the measured one and its dE/dP 7 meV per GPa, though a soft crystal's error per GPa can be many times that; none of those tests used our PAW files with 4f in the core."}, "notes": ["With 4f held in the core, the band edges are those of the other electrons, and the real crystal may have a 4f level between them.", "The slopes leave out spin–orbit coupling, which can change them.", "The remaining notes are on the crystal's structure and ground state.", "Ho is calculated as trivalent, with its 4f electrons held in the core, so their moment and levels are left out. Its PAW file is pslibrary's, regenerated with an added f projector that was set by agreement with VASP.", "The gap in r²SCAN+rVV10 is typically 20 to 30% too narrow, by our tests.", "With spin–orbit coupling a gap in r²SCAN+rVV10 is usually too narrow, so it needn't be nearer the real one than the gap without.", "The ground state's values with spin–orbit coupling are our DFT code's without it, plus the changes that VASP finds in r²SCAN, since our DFT code can't add it with our PAW files that hold 4f electrons in the core."], "caution": "Some of these results are doubtful; see the notes after them.", "values": {"gap_slope_with_pressure_meV_per_GPa": -14.1, "gap_slope_with_log_volume_eV": 0.76, "least_direct_gap_slope_with_log_volume_eV": null, "hydrostatic_bulk_modulus_GPa": 54.1}, "structure": {"cell": {"a": 3.963, "c": 22.383}, "sites": [["Tl", "3a", 0, 0, 0], ["Ho", "3b", 0, 0, 0.5], ["S", "6c", 0, 0, 0.233]], "relaxed_in": "r²SCAN+rVV10", "starting_structure": "a calculated one from the Materials Project"}, "ground_state": {"method": "r²SCAN+rVV10", "program": "our DFT code", "energy_above_hull_meV_per_atom": 0, "band_gap_eV": 1.66, "band_gap_with_spin_orbit_eV": 1.54, "magnetic_order_without_4f_moments": "none"}, "notes_on_the_results": {"notes": ["With 2% less and more volume (steps of 0.02 in ln V), and the shape and atoms relaxed, the pressure changes by +1.13 and −1.04 GPa, which is a bulk modulus of 54.1 GPa. Each 1% of volume changes a by 0.34% and c by 0.32%.", "The r²SCAN+rVV10 gap changes by −18 meV when squeezed and by +13 meV when stretched, so dE/d ln V is 0.76 eV and dE/dP is −14.1 meV per GPa.", "The least direct gap changes by −97 meV when squeezed and by +77 meV when stretched. Those make no single slope. The squeezed side alone gives a dE/d ln V of 4.86 eV and the stretched side 3.83, and neither counts as a result.", "A slope of under 1 eV in the volume is within the method's error, so even its sign is unsure.", "The remaining notes are on the crystal's structure and ground state.", "The ground state's band edges weren't searched for again with spin–orbit coupling, so its gap with that may be too wide."]}, "run_times": {"this_property": ["Our DFT code, r²SCAN+rVV10 relaxation in a fixed cell, 5 runs (4 atoms, 400 k-points): from 7 s (1 step) to 15 s (2 steps) on 4 vCPUs (AMD EPYC), summing to 61 s.", "Our DFT code, r²SCAN+rVV10 single point with band energies, 3 runs (4 atoms, 100 k-points, bands at 46 k-points): 5 to 6 s each on 4 vCPUs (AMD EPYC), summing to 16 s.", "Together these used 5.1 vCPU-minutes."]}}